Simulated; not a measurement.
{"formula": "BaFe2AsP", "space_group": "I4mm", "property": "band gap", "method": {"name": "HSE06, without phonons or spin–orbit coupling", "program": "dft", "known_error": "In our tests on 44 magnetic insulators of 3d metals, HSE06 missed the measured gap, mostly an edge of absorption, by 0.7 eV on average, and was usually too wide."}, "notes": ["Whether the gap is direct is judged in the zone of the magnetic cell, which is twice as large as the crystal's primitive cell and folds its bands.", "HSE06 can open a false gap in a magnetic chalcogenide, pnictide or intermetallic compound of V, Cr, Fe, Co or Ni that is really a metal, or make a real gap far too wide: in one of our tests three times the measured one.", "The remaining notes are on the crystal's structure and ground state.", "r²SCAN puts the magnetic metals Cr, Fe and Co too low in energy beside many of their compounds, so one that has been made can seem unstable, most of all where that element is among its competing phases.", "In square sheets of Fe in tetrahedra, r²SCAN gives moments that are too large, and often a gap. Real crystals with such sheets are mostly metals, with smaller moments or, as in FeSe and LiFeAs, no magnetic order.", "r²SCAN can give a metal moments that are too large, or that the real one lacks, and can choose the wrong order."], "caution": "The crystal's structure or ground state is in some doubt; see the notes after the results.", "values": {"band_gap_eV": 0.17, "gap_type": "indirect", "least_direct_gap_eV": 0.45}, "structure": {"cell": {"a": 3.97, "c": 12.964}, "sites": [["Ba", "2a", 0, 0, 0], ["Fe", "4b", 0, 0.5, 0.2421], ["As", "2a", 0, 0, 0.3505], ["P", "2a", 0, 0, 0.6482]], "relaxed_in": "r²SCAN", "starting_structure": "a calculated one from the Open Quantum Materials Database"}, "ground_state": {"method": "r²SCAN", "program": "dft", "energy_above_hull_meV_per_atom": 5, "band_gap_eV": 0.0, "magnetic_order": "antiferromagnetic"}, "notes_on_the_results": {"notes": ["The remaining notes are on the crystal's structure and ground state.", "In its magnetic order, a distortion strains the crystal by up to 2.1%, which is averaged out in the structure that is given."]}, "run_times": {"this_property": ["HSE06 single point with band energies, 2 runs (10 atoms, 90 k-points, spin-polarised): 88 s (bands at 4 k-points) and 1.8 min (bands at 5 k-points) on 16 vCPUs (AMD EPYC).", "HSE06 single point (10 atoms, 90 k-points, spin-polarised): 2.8 min on 16 vCPUs (AMD EPYC).", "Together these used 98 vCPU-minutes."]}}